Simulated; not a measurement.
{"formula": "Sc6Ge2TeS3", "space_group": "C2/m", "property": "band gap", "method": {"name": "HSE06, without phonons or spin–orbit coupling, but for the values that name the coupling", "program": "dft", "known_error": "In our tests HSE06 closed several narrow gaps, of up to 0.3 eV, and an optical one of 0.75 eV. A zero can also be false where the real crystal has a lower symmetry."}, "notes": ["The calculation keeps the crystal's symmetry, so it could miss a gap that needs orbitals or charges to order, or atoms to pair."], "values": {"band_gap_eV": 0.0, "band_gap_with_spin_orbit_eV": 0.0}, "structure": {"cell": {"a": 16.748, "b": 3.83, "c": 7.746, "beta": 103.15}, "sites": [["Sc", "4i", 0.1677, 0, 0.5836], ["Sc", "4i", 0.1758, 0, 0.0977], ["Sc", "4i", 0.4964, 0, 0.7195], ["Ge", "4i", 0.3328, 0, 0.6645], ["Te", "2a", 0, 0, 0], ["S", "2c", 0, 0, 0.5], ["S", "4i", 0.336, 0, 0.1646]], "relaxed_in": "r²SCAN", "starting_structure": "a calculated one from the Alexandria database"}, "ground_state": {"method": "r²SCAN", "program": "dft", "energy_above_hull_meV_per_atom": 52, "band_gap_eV": 0.0, "band_gap_with_spin_orbit_eV": 0.0, "magnetic_order": "none"}, "notes_on_the_results": {"notes": ["When HSE06 is made self-consistent with spin–orbit coupling, there is still no gap."]}, "run_times": {"this_property": ["HSE06 single point with band energies (12 atoms, 80 k-points, bands at 8 k-points): 39 s on 16 vCPUs (AMD EPYC).", "r²SCAN+SOC single point with band energies (12 atoms, 135 k-points, with a search for the band edges over many further k-points): 28 s on 16 vCPUs (AMD EPYC).", "HSE06+SOC single point with band energies (12 atoms, 80 k-points, bands at 4 k-points): 3.6 min on 32 vCPUs (AMD EPYC).", "Together these used 2.2 vCPU-hours."]}}